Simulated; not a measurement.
{"formula": "Sc2Te3", "space_group": "R-3m", "property": "spin–orbit splittings at the band edges", "method": {"name": "r²SCAN with spin–orbit coupling", "program": "dft", "known_error": "In our tests on 11 semiconductors with no atom heavier than tellurium, r²SCAN's split-off energies were typically 5% under the measured ones (in Carrier and Wei, arXiv:cond-mat/0403409), while its gaps are usually too narrow, and its spin splittings have had only one test against measurement (Sakano et al., arXiv:1205.3005)."}, "notes": ["The bands, and so the gap, were made self-consistent with spin–orbit coupling, with no atom moved.", "The crystal has an inversion, which with time reversal keeps every level twofold, so no band's spins are split.", "Coordinates of k are in the reciprocal axes of the conventional cell.", "The remaining notes are on the crystal's structure and ground state.", "Without spin–orbit coupling, a narrow gap in r²SCAN+rVV10 of a compound of Sb, Te, Hg or Tl can be too wide as well as too narrow.", "With spin–orbit coupling a gap in r²SCAN+rVV10 is usually too narrow, so it needn't be nearer the real one than the gap without."], "structure": {"cell": {"a": 4.123, "c": 30.527}, "sites": [["Sc", "6c", 0, 0, 0.3956], ["Te", "3a", 0, 0, 0], ["Te", "6c", 0, 0, 0.2209]], "relaxed_in": "r²SCAN+rVV10", "starting_structure": "a calculated one from the Alexandria database"}, "values": {"r²SCAN_gap_without_the_coupling_eV": 0.74, "r²SCAN_gap_with_the_coupling_eV": 0.44, "valence_top_at": "Γ", "conduction_bottom_at": "zone-boundary point k = (0.5, 0, 0.5)", "valence_split_off_energy_eV": 0.89, "valence_spin_splitting_meV": 0, "valence_spin_splitting_coefficient_α_eV_Å": 0, "conduction_spin_splitting_meV": 0, "conduction_spin_splitting_coefficient_α_eV_Å": 0}, "ground_state": {"method": "r²SCAN+rVV10", "program": "dft", "energy_above_hull_meV_per_atom": 58, "magnetic_order": "none"}, "notes_on_the_results": {"notes": ["Without the coupling, the valence edge at Γ has three levels within 50 meV. With it, the second pair of levels there lies 61 meV lower than the first, and the third 923 meV lower. That fits one threefold level which the crystal field has split, with a split-off energy of 892 meV, though the levels' orbitals weren't examined.", "Without the coupling, the conduction edge isn't a threefold level that lies clear of the other bands, so it gets no split-off energy.", "The remaining notes are on the crystal's structure and ground state.", "The crystal lies 58 meV per atom above another structure of this formula, a measured one (COD 9008008) in space group Fddd."]}, "run_times": {"this_property": ["r²SCAN single point, 2 runs (5 atoms): 6 s (100 k-points) and 8 s (338 k-points) on 4 vCPUs (AMD EPYC).", "r²SCAN single point with band energies, 2 runs (5 atoms, 169 k-points): 8 s (bands at 89 k-points) and 8 s (bands at 8 k-points) on 4 vCPUs (AMD EPYC).", "r²SCAN+SOC single point with band energies (5 atoms, 98 k-points, with a search for the band edges over many further k-points): 7 s on 16 vCPUs (AMD EPYC).", "Together these used 3.9 vCPU-minutes."]}}